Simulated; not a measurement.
{"formula": "Cu12GaAl3", "space_group": "P4/mmm", "property": "electric field gradients and quadrupole couplings", "method": {"name": "r²SCAN", "program": "dft", "known_error": "In our tests on 74 crystals, 83 quadrupole couplings of various elements lay typically 10% from the measured ones, and within 25% four times in five, though small ones can be far off."}, "notes": ["The gradients are for atoms at rest. Vzz is the tensor's principal value of largest size. A coupling is the size of eQVzz/h, for the isotope's tabulated quadrupole moment Q (Stone, IAEA, INDC(NDS)-0833, 2021). A site's number counts its element's sites in the structure's order."], "caution": "Some of these results are doubtful; see the notes after them.", "values": {"sites": {"Cu1": {"Vzz_1e21_V_per_m2": -2.71, "asymmetry": 0.0, "Vzz_axis": "along c", "isotope": "63Cu", "quadrupole_coupling_size_MHz": 14.4, "highest_NQR_line_MHz": 7.21}, "Cu2": {"Vzz_1e21_V_per_m2": -2.38, "asymmetry": 0.0, "Vzz_axis": "along c", "isotope": "63Cu", "quadrupole_coupling_size_MHz": 12.6, "highest_NQR_line_MHz": 6.32}, "Cu3": {"Vzz_1e21_V_per_m2": -2.47, "asymmetry": 0.0, "Vzz_axis": "along c", "isotope": "63Cu", "quadrupole_coupling_size_MHz": 13.1, "highest_NQR_line_MHz": 6.56}, "Cu4": {"Vzz_1e21_V_per_m2": -2.83, "asymmetry": 0.0, "Vzz_axis": "at right angles to c", "isotope": "63Cu", "quadrupole_coupling_size_MHz": 15.0, "highest_NQR_line_MHz": 7.52}, "Cu5": {"Vzz_1e21_V_per_m2": -2.51, "asymmetry": 0.04, "Vzz_axis": "at right angles to c", "isotope": "63Cu", "quadrupole_coupling_size_MHz": 13.3, "highest_NQR_line_MHz": 6.67}, "Ga": {"Vzz_1e21_V_per_m2": null}, "Al1": {"Vzz_1e21_V_per_m2": 0.01}, "Al2": {"Vzz_1e21_V_per_m2": 0.04}}}, "structure": {"cell": {"a": 3.651, "c": 14.516}, "sites": [["Cu", "1a", 0, 0, 0], ["Cu", "1b", 0, 0, 0.5], ["Cu", "2g", 0, 0, 0.2498], ["Cu", "4i", 0, 0.5, 0.1254], ["Cu", "4i", 0, 0.5, 0.3751], ["Ga", "1c", 0.5, 0.5, 0], ["Al", "1d", 0.5, 0.5, 0.5], ["Al", "2h", 0.5, 0.5, 0.2503]], "relaxed_in": "r²SCAN", "starting_structure": "a calculated one from the Alexandria database"}, "ground_state": {"method": "r²SCAN", "program": "dft", "energy_above_hull_meV_per_atom": 11, "magnetic_order": "none"}, "notes_on_the_results": {"notes": ["In 10²¹ V/m², Vzz comes out as +0.13 (asymmetry 0.00) at Ga. That isn't given as a value, since it changes much with the k-points.", "By Löwdin's projections, Cu1's d orbitals hold 9.75 electrons, and dxy + dx²−y² − (dxz + dyz)/2 − dz² is −0.04, with z along the axis of Vzz; Cu4's d orbitals hold 9.75 electrons, and dxy + dx²−y² − (dxz + dyz)/2 − dz² is −0.04, with z along the axis of Vzz; Cu5's d orbitals hold 9.75 electrons, and dxy + dx²−y² − (dxz + dyz)/2 − dz² is −0.04, with z along the axis of Vzz. These counts move charge from anions to cations, so they compare only between sites with like neighbours, and to about 0.03 electron. A positive imbalance makes Vzz more positive, but uneven p orbitals, which aren't counted, often outweigh it.", "At Al1 and Al2, a coarser mesh of k-points may change the gradient by up to a quarter, or by 0.04 × 10²¹ V/m² where it is small.", "At Al1 the asymmetry comes out as 0.00, and 27Al's coupling and highest NQR line as 0.03 and 0.009 MHz. Only Vzz is given as a value, and it shows only that the gradient is near zero, since in a metal so small a one may be mostly the k-mesh's noise.", "At Al2 the asymmetry comes out as 0.00, and 27Al's coupling and highest NQR line as 0.126 and 0.038 MHz. Only Vzz is given as a value, and it shows only that the gradient is near zero, since in a metal so small a one may be mostly the k-mesh's noise."]}, "run_times": {"this_property": ["r²SCAN single point with electric field gradients (16 atoms, 972 k-points): 18 s on 16 vCPUs (AMD EPYC).", "r²SCAN single point with electric field gradients (16 atoms, 484 k-points): 36 s on 4 vCPUs (AMD EPYC).", "r²SCAN single point (16 atoms, 1,176 k-points): 25 s on 16 vCPUs (AMD EPYC).", "Together these used 14 vCPU-minutes."]}}